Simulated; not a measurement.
{"formula": "Y2W2Ge2C", "space_group": "C2/m", "property": "Bader charges", "method": {"name": "r²SCAN, with Bader's analysis of the density", "program": "our DFT code", "known_error": "In our tests on over 100 crystals, our DFT code's and VASP's mean charges of an element differed by 0.01 e in the median, and by about 0.3 e at most, in perchlorates, where our DFT code's match a calculation with all the electrons."}, "notes": ["A Bader charge is not an oxidation state: in a salt it's usually smaller, and in an alloy it also counts how the atoms share the space.", "Our own script averages the atoms' charges, and gives any maximum of the density on a bond between two like atoms of a non-metal or metalloid to those atoms.", "Electrons between the atoms, as in an electride, count as an atom's unless the density has a maximum there.", "The values leave out spin–orbit coupling."], "values": {"mean_charges_e": {"Y": 1.72, "W": 0.3, "Ge": -1.11, "C": -1.82}, "mean_basin_volumes_Å3": {"Y": 15.1, "W": 18.5, "Ge": 22.4, "C": 14.7}}, "structure": {"cell": {"a": 11.038, "b": 3.866, "c": 7.148, "beta": 123.81}, "sites": [["Y", "4i", 0.4288, 0, 0.7089], ["W", "4i", 0.2055, 0, 0.0781], ["Ge", "4i", 0.1379, 0, 0.658], ["C", "2a", 0, 0, 0]], "relaxed_in": "r²SCAN", "starting_structure": "a calculated one from the Alexandria database"}, "ground_state": {"method": "r²SCAN", "program": "our DFT code", "energy_above_hull_meV_per_atom": 51, "magnetic_order": "none"}, "run_times": {"this_property": ["Our DFT code, r²SCAN single point with Bader charges (7 atoms, 756 k-points): 12 s on 16 vCPUs (AMD EPYC)."]}}